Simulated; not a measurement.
{"formula": "Ca2Ag3In5", "space_group": "Cmc2_1", "property": "plasma frequency and Fermi velocity", "method": {"name": "r²SCAN", "program": "The DFT code and BoltzTraP2 26.3.1", "known_error": "In our tests on 28 metals, its plasma frequencies missed the measured ones by 13% in the median and were mostly too high, most of all in the magnets Fe and FeSn, at 1.7 and 2.6 times the measured."}, "notes": ["BoltzTraP2 interpolated the bands from 1480 irreducible k-points. The sums over the Fermi surface are at 300 K, without spin–orbit coupling. The plasma frequency is Drude's, unscreened. All electrons are taken to have one mean free path λ, which isn't calculated. Correlations that make electrons heavier are left out."], "structure": {"cell": {"a": 4.678, "b": 27.039, "c": 7.484}, "sites": [["Ca", "4a", 0, 0.0188, 0], ["Ca", "4a", 0, 0.3229, 0.0708], ["Ag", "4a", 0, 0.11, 0.7475], ["Ag", "4a", 0, 0.2738, 0.582], ["Ag", "4a", 0, 0.4538, 0.7827], ["In", "4a", 0, 0.0998, 0.3593], ["In", "4a", 0, 0.2073, 0.2815], ["In", "4a", 0, 0.207, 0.8756], ["In", "4a", 0, 0.3781, 0.5115], ["In", "4a", 0, 0.446, 0.1715]], "relaxed_in": "r²SCAN", "starting_structure": "a calculated one from the Alexandria database"}, "values": {"plasma_frequency_eV": 3.83, "rms_fermi_velocity_1e5_m_per_s": 6.04, "resistivity_times_mean_free_path_1e-16_ohm_m2": 21.7, "lowest_plasma_frequency_eV": 2.58, "highest_plasma_frequency_eV": 4.71, "resistivity_times_mean_free_path_along_best_axis_1e-16_ohm_m2": 15.2, "resistivity_times_mean_free_path_along_worst_axis_1e-16_ohm_m2": 44.8}, "ground_state": {"method": "r²SCAN", "program": "dft", "energy_above_hull_meV_per_atom": 29, "magnetic_order": "none"}, "notes_on_the_results": {"notes": ["The plasma frequency is 4.71 eV along a, 3.89 along c and 2.58 along b, with a root mean square of 3.83. On their own k-mesh, these sums have 0.36 states per eV and atom at the Fermi level.", "The resistivity times λ is 15.2 × 10⁻¹⁶ Ω m² along a, 19.9 along c and 44.8 along b, with a harmonic mean of 21.7."]}, "run_times": {"this_property": ["r²SCAN single point with band energies, 10 runs (20 atoms, 120 k-points): from 35 s (bands at 43 k-points) to 3.4 min (bands at 740 k-points) on 16 vCPUs, summing to 24 min.", "BoltzTraP2, band interpolation and Boltzmann transport, 5 runs (20 atoms, 10 bands): from 3 s (43 irreducible k-points) to 13 s (1,480 irreducible k-points) on 4 vCPUs (AMD EPYC), summing to 29 s.", "Together these used 6.5 vCPU-hours."]}}